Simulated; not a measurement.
{"title": "Selective deposition: binding and first reactions of SiHCl₃ [trichlorosilane] on amorphous SiO₂ with 4.1 OH per nm²", "notation": "A star marks what is bound to the surface.", "series": [{"series": "Selective deposition: SiHCl₃ [trichlorosilane] on each surface", "what_changes": "the surface"}, {"series": "Selective deposition: each precursor on amorphous SiO₂ with 4.1 OH per nm²", "what_changes": "the precursor"}], "method": {"slab": "The slab was cut from a glass that the learned potential PET-MAD-S 1.6 quenched from the melt, and that r²SCAN+rVV10 relaxed to zero stress. Its lower part is held, and the cut bonds there are capped with H or OH. That potential chose which silanols to condense, and annealed the top, and r²SCAN+rVV10 then chose among several forms. For this record DFT relaxed all but the 34 held atoms of the slab's 101 (Si₂₉H₁₂O₆₀), in a periodic cell of 12.05 by 12.04 Å at 91° (1.45 nm²) that is 27.5 Å high.", "dft": "Plane-wave PAW DFT, with a cutoff of 540 eV (around which the plane waves fade out), the Γ point alone, Gaussian smearing of 0.01 eV and a dipole correction. Each gas is one molecule in a box, at the same cutoff. Structures were converged on r²SCAN+rVV10's own forces, to 0.03 eV/Å unless a doubt says otherwise, by our optimiser, in which a learned potential only chooses the next point. Each energy is then a single point with a search for lower electronic states, magnetic ones included. The values in HSE06-D3(BJ), optB88-vdW, rev-vdW-DF2 and ωB97M-V are such single points on r²SCAN+rVV10's structures, and not those methods' own minima or saddles.", "search_for_poses": "Poses of the whole molecule were proposed by the learned potential PET-MAD-S 1.6.0 and another learned potential, from 208 starts and by brief heating. DFT relaxed 7 of the lowest. The bound state is the lowest that stayed whole, of those and of the reactions' own starts, and a lower one may exist.", "search_for_reactions": "The sorts of reaction were chosen by rule, from the molecule's groups and the face's sites. Each was searched with the potential PET-MAD (PET-MAD-S 1.6, learned from r²SCAN without spin), with D3(BJ) added, from many docked starts at a few sites of each kind and from the lowest poses, by climbing from half-made bonds and by driving them. A second search with a learned potential proposed further paths. DFT followed the likeliest paths of the likeliest sorts, going by their tops and by how firmly their products are held. A product is its own path's, and a lower one may lie at another site. A saddle has a negative curvature in DFT, and was followed down on both sides. No barrier was searched for between the gas, the bound state and a path's own start, unless its outcome or doubts say so. A lower path, or another reaction altogether, may exist.", "warnings": "The optimiser's points go through the program's interface for dynamics, which can warn of a trajectory's energy whenever the search jumps to an unrelated structure. A real change of electronic state at a given structure shows against its single point, and is then listed as a doubt.", "states": "All of these are r²SCAN+rVV10's, unless a key names another method. An atom's number is its place in the cell, and a bonded neighbour is any atom within about 1.3 times the sum of the covalent radii, which at a saddle can be a mere contact. Energies count from the surface before the step, with any arriving gas far away. An imaginary wavenumber is from DFT's curvature along a direction that the optimiser's model gave, so its size is a lower limit. A slab's gap and edges are those of the whole thin slab at its k-points, surface states and underside included, so they aren't the material's own. Where a molecule has no bound empty level, its LUMO is a state of its box. The dipole is the whole cell's, and is positive where its positive end is on top. Lists of vibrations hold the other atoms still, and so can give a smaller imaginary one. Positions are those of the molecule and the atoms that hold it, with the vacuum along +z."}, "known_errors": ["This method's transition states missed our check against measurements: r²SCAN+rVV10 put 18 of 19, mostly of small molecules on silicon and metals, lower against the gas than experiments do, and was off by 0.38 eV on average (76% of their mean size, or 3.7 decades in a rate at 250 °C), and rev-vdW-DF2 by 0.30 eV (59%). A second check judged r²SCAN+rVV10's mean errors by pass marks that we fixed beforehand. Its measurements are mostly of small molecules, and its desorptions mostly of weakly bound ones, near 200 K. The 55 free-energy barriers to desorption from metals were 22% off, mostly too high, which passes, but is no better than guessing one value for all (rev-vdW-DF2 was 30% off, mostly too low, and misses). Without Au and Ag r²SCAN+rVV10's error is 32%, which would miss. The 31 on bare oxides and graphite were 18% off, which passes (rev-vdW-DF2 was 29% off, and misses). The 20 prefactors of desorption were 1.5 decades off, mostly too high, which only just passes, but is no better than guessing one value for all. The 16 free-energy barriers to a first reaction on metals were 26% off, mostly too low, which misses (rev-vdW-DF2 was 26% off, mostly too low, and misses). The 14 free-energy barriers to a layer's decomposition on metals were 51% off, mostly too high, which misses, and is no better than guessing one value for all (rev-vdW-DF2 was 50% off, and misses). The worst was four times too high, in a perfect layer that left its fragments no free site, and 3 more layers gave no value. The 10 chances that a precursor reacts at a collision were 4.2 decades off, too high in 8, which misses, and is no better than guessing one value for all (rev-vdW-DF2 was 4.0 decades off, too high in 8, and misses). About half of those references are our estimates from the dose that saturates a face, whereas the calculation is for its best site. The 12 chances that H₂ or CH₄ reacts at a collision with a metal were 1.6 decades off, too high in 12, which passes (rev-vdW-DF2 was 1.0 decades off, too high in 10, and passes). The 43 full layers' densities were 27% off, which misses. On metals the outcome was right for 42 of 43 molecules that react on heating, and 18 of 27 that leave whole, which misses. Another 5 of its slowest cases hadn't ended. No rate was checked for a precursor of Mo, Ru or Hf, on a native oxide, or for any precursor on a layer.", "In r²SCAN+rVV10, 39 bound states moved by 0.02 eV on average (1% of the binding), and by 0.2 eV at most. The tops of 34 fastest reactions moved by 0.11 eV (11% of the barrier): four were lower by 0.1 to 0.5 eV, and three were higher, the worst by 0.8 and 1.2 eV. Once a slower reaction's top fell by 0.5 eV, which made it the fastest. Both searches share their potentials and their rules for sites, so they can miss the same path.", "Outside the rates, energies are electronic ones, extrapolated to no smearing, with no zero-point, thermal or entropy terms and no spin–orbit coupling. They hold for this slab and coverage, and the slab's size wasn't varied for this case.", "The face is one ideal slab, without steps, defects or impurities other than any that its description names, and it carries one such molecule in each cell.", "These are calculated steps on ideal slabs, and no forecast of whether or where a film grows, even where the methods agree. A rule that we built on such steps called 22 of 50 published cases of selective deposition rightly (44%), where always saying “no selectivity” gets 25.", "The SiO₂ slab isn't in its lowest form. The values here count from the slab as it was prepared, unless they say otherwise."], "doubts": ["This is one patch of 1.5 nm² of one glass, whose sites differ from each other and from other patches'. It has strained small rings, and hollows about 5 Å deep."], "binding": {"value": {"quantity": "adsorption energy, which is negative where it binds. With its sign turned it's the barrier to desorption, if none lies in the way of adsorption", "eV": {"r²SCAN+rVV10": -0.62, "HSE06-D3(BJ)": -0.78, "optB88-vdW": -0.82, "rev-vdW-DF2": -0.58, "ωB97M-V": -0.68}, "agreement": "The slab's 5 methods with dispersion agree on the sign, and span 0.24 eV, or 39% of r²SCAN+rVV10's value."}, "relaxed_poses_above_the_lowest_in_r²SCAN+rVV10_eV": "0.00, 0.01, 0.01, 0.03, 0.08, 0.13, 0.13. These are the relaxations' own energies, before any search for a lower magnetic state.", "held_by": "1 hydrogen bond between its Cl and the face's H", "shortest_distances_Å": {"its Cl to the face's H": 2.56}, "states": {"the surface alone": {"bonded_neighbours_Å": {"Si79": "O70 1.60, O100 1.63, O80 1.64, O68 1.64", "H101": "O100 0.96"}, "bader_charges_e": {"Si79": 3.34, "H101": 0.62}, "gap_eV": {"r²SCAN+rVV10": 6.22, "HSE06-D3(BJ)": 7.34}, "band_edges_from_the_vacuum_eV": {"r²SCAN+rVV10": {"highest_filled": -8.15, "lowest_empty": -1.93}, "HSE06-D3(BJ)": {"highest_filled": -9.09, "lowest_empty": -1.75}}, "dipole_e_Å": -0.49}, "the free molecule": {"bonded_neighbours_Å": {"Cl104": "Si102 2.03", "Cl105": "Si102 2.03"}, "bader_charges_e": {"Cl104": -0.77, "Cl105": -0.77}, "homo_lumo_gap_eV": {"r²SCAN+rVV10": 7.45, "HSE06-D3(BJ)": 8.21}}, "the bound molecule": {"bonded_neighbours_Å": {"Si79": "O70 1.60, O100 1.63, O80 1.64, O68 1.64", "H101": "O100 0.96", "Cl104": "Si102 2.02", "Cl105": "Si102 2.06"}, "bader_charges_e": {"Si79": 3.34, "H101": 0.63, "Cl104": -0.76, "Cl105": -0.77, "sum over the atoms from the gas": 0.02}, "gap_eV": {"r²SCAN+rVV10": 6.32, "HSE06-D3(BJ)": 7.33}, "dipole_e_Å": -0.4}}, "vibrations": {"method": "r²SCAN+rVV10, harmonic, with imaginary wavenumbers written as negative", "moving_atoms": "HCl3Si", "zero_point_energy_less_the_reactants_eV": 0.01, "wavenumbers_per_cm": [2326, 795, 783, 597, 569, 481, 247, 176, 173, 68, 57, 40, 36, 33, 25]}, "positions_Å": "O68 11.71 6.15 13.34; O70 9.71 7.18 14.75; Si79 11.20 6.60 14.83; O80 12.20 7.76 15.42; O100 11.11 5.32 15.83; H101 11.90 4.81 16.04; Si102 15.92 4.12 15.92; H103 16.87 4.00 17.02; Cl104 16.78 4.98 14.30; Cl105 14.37 5.32 16.55; Cl106 15.15 2.31 15.43"}, "reactions": [{"sort": "exchange of its Cl with the face's O–H", "equation": "O–H* + SiHCl₃ → O–SiHCl₂* + HCl", "outcome": "DFT's search first gave a path at whose start the molecule had already made a five-fold adduct with the face. DFT drove that back, to a minimum at about -0.39 eV in r²SCAN+rVV10, and the saddle on that way is the one given. The rest of the path has a saddle 0.05 eV lower in r²SCAN+rVV10, and any doubts or notes on a saddle are that part's. The other proposed paths weren't followed again. The product has a lower form, which DFT relaxed from another start, and the way to it wasn't calculated.", "doubts": ["Some of these results are doubtful; see the notes after them."], "clusters": "A value “on a cluster” is the slab's in ωB97M-V, plus the named method's less ωB97M-V's on H5Cl3OSi2, which is cut from each structure around the reacting atoms, with H on its 3 cut bonds. A gas is its own cluster. Those runs are the DFT code's, all-electron and scalar-relativistic, with the functionals in x2c-TZVPPall with added diffuse functions, and with no counterpoise correction. CCSD(T) is on restricted Hartree–Fock orbitals, with a frozen core and frozen natural orbitals, in x2c-TZVPPall, and MP2 adds the step to x2c-QZVPPall with diffuse functions, without extrapolating. Whatever the cluster leaves out, such as most of a molecule's binding by dispersion, stays the hybrid's. As a test of the cut, the change from r²SCAN+rVV10 to ωB97M-V in the reaction energy differs by 0.02 eV between cluster and slab, or 8% of that value.", "reference": "Its energies count from another form of the surface, 0.02 eV below the prepared one in r²SCAN+rVV10, unlike the binding's. A barrier from the bound molecule, and the rates, take each state from its own form of the surface, and the plain difference of the two states' energies is 0.02 eV smaller.", "values": [{"quantity": "barrier, from the bound molecule to the highest saddle", "eV": {"r²SCAN+rVV10": 0.83, "HSE06-D3(BJ)": 0.97, "optB88-vdW": 0.99, "rev-vdW-DF2": 0.89, "ωB97M-V": 0.92}, "agreement": "The slab's 5 methods with dispersion span 0.16 eV, or 19% of r²SCAN+rVV10's value."}, {"quantity": "energy of the highest saddle, from the reactants apart", "eV": {"r²SCAN+rVV10": 0.21, "HSE06-D3(BJ)": 0.19, "optB88-vdW": 0.17, "rev-vdW-DF2": 0.31, "ωB97M-V": 0.24}, "agreement": "The slab's 5 methods with dispersion agree on the sign, and span 0.14 eV, or 67% of r²SCAN+rVV10's value."}, {"quantity": "reaction energy with all the products on the surface, from the reactants apart", "eV": {"r²SCAN+rVV10": -0.73, "CCSD(T) on a cluster": -0.74, "HSE06-D3(BJ)": -0.75, "optB88-vdW": -0.78, "rev-vdW-DF2": -0.6, "ωB97M-V": -0.7}, "agreement": "The slab's 5 methods with dispersion agree on the sign, and span 0.18 eV, or 25% of r²SCAN+rVV10's value."}, {"quantity": "reaction energy with the by-product in the gas, from the reactants apart", "eV": {"r²SCAN+rVV10": -0.29, "CCSD(T) on a cluster": -0.39, "HSE06-D3(BJ)": -0.36, "optB88-vdW": -0.37, "rev-vdW-DF2": -0.24, "ωB97M-V": -0.34}, "agreement": "The slab's 5 methods with dispersion agree on the sign, and span 0.13 eV, or 45% of r²SCAN+rVV10's value."}, {"quantity": "the same, with the product in its settled form", "eV": {"r²SCAN+rVV10": -0.4, "HSE06-D3(BJ)": -0.46, "optB88-vdW": -0.48, "rev-vdW-DF2": -0.35, "ωB97M-V": -0.43}, "agreement": "The slab's 5 methods with dispersion agree on the sign, and span 0.13 eV, or 32% of r²SCAN+rVV10's value."}, {"quantity": "desorption energy of the by-product, which includes the surface's relaxation afterwards, with no barrier searched for", "eV": {"r²SCAN+rVV10": 0.44, "CCSD(T) on a cluster": 0.35, "HSE06-D3(BJ)": 0.39, "optB88-vdW": 0.41, "rev-vdW-DF2": 0.36, "ωB97M-V": 0.37}, "agreement": "The slab's 5 methods with dispersion agree on the sign, and span 0.08 eV, or 18% of r²SCAN+rVV10's value."}], "states": [{"state": "the saddle", "lengths_Å": {"O100–Si102": 1.9}, "imaginary_wavenumber_per_cm": 75, "bonded_neighbours_Å": {"O100": "H101 1.02, Si79 1.70, Si102 1.90", "Si102": "H103 1.47, O100 1.90, Cl106 2.05, Cl104 2.10, Cl105 2.26"}, "bader_charges_e": {"O100": -1.56, "Si102": 2.98}, "gap_eV": {"r²SCAN+rVV10": 5.23, "HSE06-D3(BJ)": 6.05}, "dipole_e_Å": -0.73}, {"state": "the path's end", "is": "a minimum", "energy_eV": -0.73, "lengths_Å": {"H101–Cl105": 1.33, "Si102–O100": 1.62, "O100–H101": 2.69, "Si102–Cl105": 3.49}, "bonded_neighbours_Å": {"O100": "Si102 1.62, Si79 1.62", "H101": "Cl105 1.33", "Si102": "H103 1.46, O100 1.62, Cl104 2.03, Cl106 2.04", "Cl105": "H101 1.33"}, "bader_charges_e": {"O100": -1.68, "H101": 0.42, "Si102": 3.06, "Cl105": -0.44}, "gap_eV": {"r²SCAN+rVV10": 6.37, "HSE06-D3(BJ)": 7.29}, "dipole_e_Å": -0.53}, {"state": "the surface after the step", "is": "a minimum", "lengths_Å": {"Si102–O100": 1.6}, "bonded_neighbours_Å": {"O100": "Si102 1.60, Si79 1.61", "Si102": "H103 1.46, O100 1.60, Cl104 2.03, Cl106 2.06"}, "bader_charges_e": {"O100": -1.68, "Si102": 3.07}, "gap_eV": {"r²SCAN+rVV10": 6.11, "HSE06-D3(BJ)": 7.27}, "band_edges_from_the_vacuum_eV": {"r²SCAN+rVV10": {"highest_filled": -7.89, "lowest_empty": -1.79}, "HSE06-D3(BJ)": {"highest_filled": -8.84, "lowest_empty": -1.58}}, "dipole_e_Å": -0.4}, {"state": "the settled product", "bonded_neighbours_Å": {"O100": "Si102 1.62, Si79 1.63", "Si102": "H103 1.46, O100 1.62, Cl104 2.02, Cl106 2.05"}, "bader_charges_e": {"O100": -1.69, "Si102": 3.06}, "gap_eV": {"r²SCAN+rVV10": 6.3, "HSE06-D3(BJ)": 7.44}, "dipole_e_Å": -0.43}], "vibrations_at_its_top": {"method": "r²SCAN+rVV10, harmonic, with imaginary wavenumbers written as negative", "moving_atoms": "H2Cl3OSi", "zero_point_energy_less_the_reactants_eV": 0.01, "wavenumbers_per_cm": [2844, 2241, 1327, 1051, 850, 690, 662, 540, 517, 469, 325, 297, 243, 189, 160, 131, 97, 73, 65, 40, -69]}, "positions_Å": {"the saddle": "Si79 11.21 6.68 14.86; O100 11.14 5.44 16.02; H101 10.20 5.07 16.02; Si102 12.34 4.33 16.99; H103 12.81 3.76 18.26; Cl104 13.62 5.99 17.18; Cl105 10.44 3.20 17.42; Cl106 13.12 3.25 15.44", "the surface after the step": "Si79 11.21 6.59 14.83; O100 11.39 5.31 15.80; Si102 12.11 4.34 16.84; H103 11.14 3.45 17.49; Cl104 13.13 5.41 18.23; Cl106 13.47 3.17 15.82"}, "notes_on_the_results": {"doubts": ["Its top is that of an earlier step, on the one way that DFT traced back from its path's start, and another way might be lower."]}}, {"sort": "exchange of its H with the face's O–H", "equation": "O–H* + SiHCl₃ → O–SiCl₃* + H₂", "reacting_bonds": {"where_the_path's_search_began": "at an OH bonded to one Si, whose proton is passed on by an OH bonded to one Si", "bonds_to_form": ["H97–H103", "Si102–O98", "H99–O96"], "bonds_to_break": ["O96–H97", "Si102–H103", "O98–H99"]}, "outcome": "One saddle was found on the path.", "values": [{"quantity": "barrier, from the bound molecule to the highest saddle", "eV": {"r²SCAN+rVV10": 1.21, "HSE06-D3(BJ)": 1.34, "optB88-vdW": 1.41, "rev-vdW-DF2": 1.23, "ωB97M-V": 1.4}, "agreement": "The slab's 5 methods with dispersion span 0.20 eV, or 17% of r²SCAN+rVV10's value."}, {"quantity": "energy of the highest saddle, from the reactants apart", "eV": {"r²SCAN+rVV10": 0.58, "HSE06-D3(BJ)": 0.56, "optB88-vdW": 0.59, "rev-vdW-DF2": 0.65, "ωB97M-V": 0.72}, "agreement": "The slab's 5 methods with dispersion agree on the sign, and span 0.16 eV, or 28% of r²SCAN+rVV10's value."}, {"quantity": "reaction energy with all the products on the surface, from the reactants apart", "eV": {"r²SCAN+rVV10": -1.21, "HSE06-D3(BJ)": -1.14, "optB88-vdW": -1.24, "rev-vdW-DF2": -1.07, "ωB97M-V": -1.2}, "agreement": "The slab's 5 methods with dispersion agree on the sign, and span 0.17 eV, or 14% of r²SCAN+rVV10's value."}, {"quantity": "reaction energy with the by-product in the gas, from the reactants apart", "eV": {"r²SCAN+rVV10": -1.16, "HSE06-D3(BJ)": -1.07, "optB88-vdW": -1.16, "rev-vdW-DF2": -1.02, "ωB97M-V": -1.14}, "agreement": "The slab's 5 methods with dispersion agree on the sign, and span 0.14 eV, or 12% of r²SCAN+rVV10's value."}, {"quantity": "desorption energy of the by-product, which includes the surface's relaxation afterwards, with no barrier searched for", "eV": {"r²SCAN+rVV10": 0.05, "HSE06-D3(BJ)": 0.07, "optB88-vdW": 0.07, "rev-vdW-DF2": 0.05, "ωB97M-V": 0.06}, "agreement": "The slab's 5 methods with dispersion agree on the sign, and span 0.02 eV, about a value near zero."}], "states": [{"state": "the saddle", "is": "a saddle", "energy_eV": 0.58, "lengths_Å": {"H97–H103": 1.46, "Si102–O98": 1.73, "H99–O96": 1.07, "O96–H97": 1.0, "Si102–H103": 1.53, "O98–H99": 1.39}, "angles_deg": {"O96–H97–H103": 139, "Si102–H103–H97": 128, "H103–Si102–O98": 90, "H99–O98–Si102": 110, "H97–O96–H99": 96, "O98–H99–O96": 156}, "imaginary_wavenumber_per_cm": 145, "bonded_neighbours_Å": {"O96": "H97 1.00, H99 1.07, Si72 1.70", "H97": "O96 1.00", "O98": "Si74 1.64, Si102 1.73", "H99": "O96 1.07", "Si102": "H103 1.53, O98 1.73, Cl104 2.07, Cl105 2.15, Cl106 2.18", "H103": "Si102 1.53"}, "bader_charges_e": {"O96": -1.4, "H97": 0.63, "O98": -1.63, "H99": 0.68, "Si102": 3.04, "H103": -0.69}, "gap_eV": {"r²SCAN+rVV10": 5.09, "HSE06-D3(BJ)": 5.95}, "dipole_e_Å": -0.95}, {"state": "the path's end", "is": "a minimum", "energy_eV": -1.21, "lengths_Å": {"H97–H103": 0.74, "Si102–O98": 1.62, "H99–O96": 0.96, "O96–H97": 3.06, "Si102–H103": 4.87, "O98–H99": 1.86}, "bonded_neighbours_Å": {"O96": "H99 0.96, Si72 1.62", "H97": "H103 0.74", "O98": "Si102 1.62, Si74 1.63", "H99": "O96 0.96", "Si102": "O98 1.62, Cl104 2.01, Cl106 2.02, Cl105 2.04", "H103": "H97 0.74"}, "bader_charges_e": {"O96": -1.47, "H97": 0.0, "O98": -1.67, "H99": 0.64, "Si102": 3.13, "H103": 0.0}, "gap_eV": {"r²SCAN+rVV10": 6.21, "HSE06-D3(BJ)": 7.36}, "dipole_e_Å": -0.51}, {"state": "the surface after the step", "is": "a minimum", "lengths_Å": {"Si102–O98": 1.62, "H99–O96": 0.96, "O98–H99": 1.86}, "bonded_neighbours_Å": {"O96": "H99 0.96, Si72 1.62", "O98": "Si102 1.62, Si74 1.63", "H99": "O96 0.96", "Si102": "O98 1.62, Cl104 2.01, Cl106 2.02, Cl105 2.04"}, "bader_charges_e": {"O96": -1.47, "O98": -1.67, "H99": 0.64, "Si102": 3.13}, "gap_eV": {"r²SCAN+rVV10": 6.2, "HSE06-D3(BJ)": 7.35}, "band_edges_from_the_vacuum_eV": {"r²SCAN+rVV10": {"highest_filled": -8.13, "lowest_empty": -1.93}, "HSE06-D3(BJ)": {"highest_filled": -9.07, "lowest_empty": -1.73}}, "dipole_e_Å": -0.51}]}], "rates": {"about": "Rates are by transition-state theory, from each named method's energies on r²SCAN+rVV10's structures, with a value for each temperature. The spread is the range of the methods' logarithms. rev-vdW-DF2 and optB88-vdW are close kin, so their agreement shows little. Gases are ideal, with their translation, rigid rotation, symmetry number and spin. Calculated vibrations are r²SCAN+rVV10's harmonic ones, of the whole molecule and of the surface's light atoms that it engages. A small imaginary one counts as real, and any under 50 cm⁻¹ is raised to that. Estimated vibrations come from a rule of ours, which turns a gas's rigid motions into soft vibrations and is fitted to calculated ones, so their prefactors are only typical ones. On 919 calculated states, most of them outside that fit, it misses the free energy's thermal part by 12% on average (about 13-fold in a rate at 280 °C), and by far more with bulky ligands, so it's shifted to match a like calculated state where there is one. Every site is taken to cover 0.2 nm², to match the calculated one, to ignore its neighbours and to trap each molecule that strikes it while it's empty. Desorption follows from that by detailed balance. “At once” marks a constant over kT/h, about 10¹³ s⁻¹, where this theory fails and no spread is given. A reaction's rate is how fast an unreacted site is converted for good, if that were its only reaction. A product can fall back until its by-product leaves, or until a further step uses it up, which is assumed to take a second. Only the time that a site spends unreacted is counted, so a rate can exceed that step's. The rate includes the wait for a molecule, so it can't exceed the collisions, and methods that all reach that limit may still differ on the barrier. Tunnelling, other conformers and a weakly bound molecule's free gliding are left out, so the spread isn't the whole error. These are single steps on an ideal face, and not rates of growth.", "celsius": [150, 250, 350, 450], "gas_pressure_Pa": 10, "log10_collisions_with_a_site_per_second": [4.3, 4.3, 4.3, 4.2], "the_whole_molecule": {"vibrations": "calculated", "entropy_of_adsorption_J_per_mol_K_at_250_C_and_1_bar": -152, "desorption": {"log10_prefactor_per_second_at_250_C": 16.0, "arrhenius_activation_energy_eV_at_250_C": {"r²SCAN+rVV10": 0.51, "rev-vdW-DF2": 0.46, "optB88-vdW": 0.71, "HSE06-D3(BJ)": 0.67, "ωB97M-V": 0.56}, "log10_rate_constant_per_second": {"r²SCAN+rVV10": [9.9, 11.1, 11.8, 12.4], "rev-vdW-DF2": [10.4, 11.5, 12.2, 12.7], "optB88-vdW": [7.6, 9.2, 10.3, 11.0], "HSE06-D3(BJ)": [8.0, 9.6, 10.6, 11.3], "ωB97M-V": [9.3, 10.6, 11.4, 12.0], "spread": [2.8, 2.3, 1.9, 1.7]}}, "log10_share_of_sites_taken_if_it_did_not_react": {"r²SCAN+rVV10": [-5.5, -6.8, -7.6, -8.2], "rev-vdW-DF2": [-6.1, -7.2, -8.0, -8.5], "optB88-vdW": [-3.2, -4.9, -6.0, -6.8], "HSE06-D3(BJ)": [-3.7, -5.3, -6.3, -7.1], "ωB97M-V": [-4.9, -6.3, -7.2, -7.8], "spread": [2.9, 2.3, 2.0, 1.7]}}, "reactions": [{"equation": "O–H* + SiHCl₃ → O–SiHCl₂* + HCl", "vibrations": "calculated", "over_its_transition_state_from_the_bound_molecule": {"log10_prefactor_per_second_at_250_C": 11.0, "arrhenius_activation_energy_eV_at_250_C": {"r²SCAN+rVV10": 0.8, "rev-vdW-DF2": 0.86, "optB88-vdW": 0.96, "HSE06-D3(BJ)": 0.94, "ωB97M-V": 0.89}, "log10_rate_constant_per_second": {"r²SCAN+rVV10": [1.4, 3.3, 4.5, 5.3], "rev-vdW-DF2": [0.7, 2.7, 4.0, 4.9], "optB88-vdW": [-0.5, 1.8, 3.2, 4.2], "HSE06-D3(BJ)": [-0.2, 1.9, 3.4, 4.4], "ωB97M-V": [0.4, 2.4, 3.8, 4.7], "spread": [1.9, 1.5, 1.3, 1.1]}}, "log10_reverse_rate_constant_per_second": {"r²SCAN+rVV10": [-0.3, 2.0, 3.5, 4.5], "rev-vdW-DF2": [0.1, 2.3, 3.7, 4.7], "optB88-vdW": [-0.4, 1.9, 3.4, 4.4], "HSE06-D3(BJ)": [-0.4, 1.9, 3.4, 4.5], "ωB97M-V": [-0.4, 1.9, 3.4, 4.5], "spread": [0.5, 0.4, 0.3, 0.3]}, "desorption_of_its_by_product": {"log10_prefactor_per_second_at_250_C": 15.4, "arrhenius_activation_energy_eV_at_250_C": {"r²SCAN+rVV10": 0.37, "rev-vdW-DF2": 0.28, "optB88-vdW": 0.34, "HSE06-D3(BJ)": 0.32, "ωB97M-V": 0.3}, "log10_rate_constant_per_second": {"r²SCAN+rVV10": [11.0, 11.9, 12.4, 12.8], "rev-vdW-DF2": [12.0, 12.7, 13.1, "at once"], "optB88-vdW": [11.4, 12.1, 12.7, 13.0], "HSE06-D3(BJ)": [11.5, 12.3, 12.8, 13.1], "ωB97M-V": [11.9, 12.6, 13.0, "at once"], "spread": [1.0, 0.8, 0.7, null]}}, "log10_chance_that_a_colliding_molecule_reacts_before_it_leaves": {"r²SCAN+rVV10": [-8.5, -7.8, -7.4, -7.1], "rev-vdW-DF2": [-9.7, -8.8, -8.2, -7.8], "optB88-vdW": [-8.0, -7.4, -7.0, -6.8], "HSE06-D3(BJ)": [-8.3, -7.7, -7.2, -6.9], "ωB97M-V": [-8.9, -8.1, -7.6, -7.3], "spread": [1.7, 1.4, 1.2, 1.0]}, "log10_rate_per_site_per_second_if_it_were_the_only_reaction": {"r²SCAN+rVV10": [-4.1, -3.5, -3.1, -2.8], "rev-vdW-DF2": [-5.3, -4.5, -3.9, -3.5], "optB88-vdW": [-3.7, -3.1, -2.8, -2.6], "HSE06-D3(BJ)": [-3.9, -3.4, -3.0, -2.7], "ωB97M-V": [-4.5, -3.8, -3.4, -3.1], "spread": [1.6, 1.4, 1.1, 0.9]}}, {"equation": "O–H* + SiHCl₃ → O–SiCl₃* + H₂", "vibrations": "calculated and estimated", "over_its_transition_state_from_the_bound_molecule": {"log10_prefactor_per_second_at_250_C": 10.3, "log10_rate_constant_per_second": {"r²SCAN+rVV10": [-3.3, -0.7, 1.1, 2.4], "rev-vdW-DF2": [-3.5, -0.9, 0.9, 2.2], "optB88-vdW": [-5.6, -2.6, -0.5, 1.0], "HSE06-D3(BJ)": [-4.8, -1.9, 0.0, 1.4], "ωB97M-V": [-5.5, -2.5, -0.5, 1.0], "spread": [2.3, 1.9, 1.6, 1.4]}}, "log10_rate_per_site_per_second_if_it_were_the_only_reaction": {"r²SCAN+rVV10": [-8.8, -7.4, -6.5, -5.8], "rev-vdW-DF2": [-9.6, -8.1, -7.1, -6.3], "optB88-vdW": [-8.8, -7.5, -6.5, -5.8], "HSE06-D3(BJ)": [-8.5, -7.2, -6.3, -5.7], "ωB97M-V": [-10.5, -8.8, -7.6, -6.8], "spread": [2.0, 1.6, 1.3, 1.1]}}]}, "run_times": ["placing of the adsorbate's starts, by geometry alone: 2 s on 4 vCPUs (Intel Xeon).", "relaxations with a learned potential, and not DFT, 2 runs (106 atoms): 1 to 41 s each on one shared H100.", "anneals by molecular dynamics, and relaxations with a learned potential, and not DFT, 3 runs (104 to 106 atoms): 34 to 60 s each on one shared H100.", "search for poses with the learned potential PET-MAD-S 1.6.0 and D3 (106 atoms): 1,555 s on 16 vCPUs (AMD EPYC).", "r²SCAN+rVV10 relaxation, with the learned potential PET-MAD choosing the steps, 15 runs (101 to 106 atoms): 37 to 170 s each on 16 vCPUs (AMD EPYC, Intel Xeon).", "r²SCAN+rVV10 single point, with a search for lower electronic states, 16 runs (101 to 106 atoms): 39 to 164 s each on 16 vCPUs (AMD EPYC, Intel Xeon).", "r²SCAN+rVV10 relaxation of a molecule in the DFT code, with the learned potential PET-MAD choosing the steps, 3 runs (2 to 5 atoms): 23 to 26 s each on 8 vCPUs (AMD EPYC, Intel Xeon).", "r²SCAN+rVV10 single point of a molecule in the DFT code, with a search for lower electronic states, 3 runs (2 to 5 atoms): 27 to 30 s each on 8 vCPUs (AMD EPYC, Intel Xeon).", "search for the step's paths with the learned potential PET-MAD and D3(BJ), 2 runs (106 atoms): 5,273 to 6,977 s each on 16 vCPUs (AMD EPYC).", "first guesses at the step's saddles with the learned potential PET-MAD and D3(BJ), 2 runs (106 atoms): 614 to 642 s each on 16 vCPUs (AMD EPYC).", "searches for saddles and their ends with a learned potential, and not DFT, 6 runs (106 atoms): 54 to 388 s each on one shared H100.", "turning groups about their bonds, with no energies, 2 runs: 2 to 3 s each on 4 vCPUs (AMD EPYC).", "checks of the proposed structures with the learned potential PET-MAD and D3(BJ), 2 runs (106 atoms): 134 to 266 s each on 8 vCPUs (Intel Xeon).", "r²SCAN+rVV10 search for saddles and their ends in the DFT code, with the learned potential PET-MAD choosing the steps, 2 runs (106 atoms): 510 to 706 s each on 32 vCPUs (AMD EPYC).", "rev-vdW-DF2 single point of a molecule in the DFT code, with a search for lower electronic states, 3 runs (2 to 5 atoms): 16 to 62 s each on 8 vCPUs (AMD EPYC, Intel Xeon).", "optB88-vdW single point of a molecule in the DFT code, with a search for lower electronic states, 3 runs (2 to 5 atoms): 16 to 64 s each on 8 vCPUs (AMD EPYC, Intel Xeon).", "HSE06-D3(BJ) single point of a molecule in the DFT code, with a search for lower electronic states, 3 runs (2 to 5 atoms): 19 to 54 s each on 8 vCPUs (AMD EPYC, Intel Xeon).", "ωB97M-V single point of a molecule in the DFT code, with a search for lower electronic states, 3 runs (2 to 5 atoms): 31 to 196 s each on 8 vCPUs (AMD EPYC, Intel Xeon).", "rev-vdW-DF2 single point, with a search for lower electronic states, 5 runs (101 to 106 atoms): 26 to 248 s each on 16 vCPUs (AMD EPYC, Intel Xeon).", "optB88-vdW single point, with a search for lower electronic states, 5 runs (101 to 106 atoms): 36 to 147 s each on 16 vCPUs (AMD EPYC, Intel Xeon).", "HSE06-D3(BJ) single point, with a search for lower electronic states, 4 runs (101 to 106 atoms): 137 to 516 s each on 16 vCPUs (AMD EPYC, Intel Xeon).", "ωB97M-V single point, with a search for lower electronic states, 4 runs (101 to 106 atoms): 426 to 1,282 s each on 16 vCPUs (AMD EPYC, Intel Xeon).", "rev-vdW-DF2 single points on 4 structures in the DFT code, with a search for lower electronic states, 2 runs (106 atoms): 110 to 386 s each on 16 vCPUs (AMD EPYC, Intel Xeon).", "optB88-vdW single points on 4 structures in the DFT code, with a search for lower electronic states, 2 runs (106 atoms): 127 to 323 s each on 16 vCPUs (AMD EPYC, Intel Xeon).", "HSE06-D3(BJ) single points on 4 structures in the DFT code, with a search for lower electronic states, 2 runs (106 atoms): 648 to 833 s each on 16 vCPUs (AMD EPYC, Intel Xeon).", "ωB97M-V single points on 4 structures in the DFT code, with a search for lower electronic states, 2 runs (106 atoms): 1,690 to 3,009 s each on 16 vCPUs (AMD EPYC, Intel Xeon).", "HSE06-D3(BJ) single point, with a search for lower electronic states (101 atoms): 13 s on one H200.", "ωB97M-V single point, with a search for lower electronic states (101 atoms): 24 s on one H200.", "r²SCAN+rVV10 force constants by finite differences in the DFT code, 8 runs (101 to 106 atoms): 183 to 2,567 s each on 16 vCPUs (AMD EPYC, Intel Xeon).", "r²SCAN+rVV10 force constants by finite differences in the DFT code, 2 runs (2 to 5 atoms): 33 to 102 s each on 8 vCPUs (AMD EPYC).", "single points of a molecule or a capped cluster in HSE06-D3(BJ), ωB97M-V, r²SCAN+rVV10, in a triple-zeta basis, in the DFT code, 7 runs (2 to 11 atoms): 7 to 22 s each on 8 vCPUs (AMD EPYC, Intel Xeon).", "CCSD(T) of a molecule or a capped cluster in a triple-zeta basis, with MP2 in a quadruple-zeta one, in the DFT code, 4 runs (2 to 9 atoms): 10 to 89 s each on 8 vCPUs (AMD EPYC, Intel Xeon).", "CCSD(T) of a molecule or a capped cluster in a triple-zeta basis, with MP2 in a quadruple-zeta one, in the DFT code, 3 runs (11 atoms): 42 to 75 s each on 16 vCPUs (AMD EPYC, Intel Xeon).", "r²SCAN+rVV10 search for saddles and their ends in the DFT code, with the learned potential PET-MAD choosing the steps (106 atoms): 503 s on 16 vCPUs (AMD EPYC)."]}